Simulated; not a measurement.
{"formula": "VNiRuAl", "space_group": "F-43m", "property": "magnetocrystalline anisotropy and orbital moments", "method": {"name": "r²SCAN with spin–orbit coupling, by second variation with a local stand-in for r²SCAN's exchange–correlation kernel in the spins' response", "program": "dft", "known_error": "We haven't tested its orbital moments against measurements."}, "notes": ["Orbital moments are means over a site's atoms, within atomic spheres, in second variation, and positive where parallel to the atom's spin.", "The finest k-mesh has 729 points, with 42 empty bands and a smearing of 0.1 eV.", "The remaining notes are on the crystal's structure and ground state.", "r²SCAN can give a metal moments that are too large, or that the real one lacks, and can choose the wrong order."], "values": {"anisotropy_constant_MJ_per_m3": null, "spin_magnetisation_T": 0.46, "orbital_moments_μB": {"spins along a": {"V": -0.011, "Ni": 0.032, "Ru": -0.009}}}, "structure": {"cell": {"a": 5.889}, "sites": [["V", "4a", 0, 0, 0], ["Ni", "4c", 0.25, 0.25, 0.25], ["Ru", "4d", 0.75, 0.75, 0.75], ["Al", "4b", 0.5, 0.5, 0.5]], "relaxed_in": "r²SCAN", "starting_structure": "a calculated one from the Open Quantum Materials Database"}, "ground_state": {"method": "r²SCAN", "program": "dft", "energy_above_hull_meV_per_atom": 65, "magnetic_order": "ferromagnetic"}, "notes_on_the_results": {"notes": ["Spin–orbit coupling is added to the collinear state by second variation. In r²SCAN the spin moments within atomic spheres are V 1.05, Ni 0.85, Ru 0.06 μB.", "The crystal and its order are cubic, so to second order in the coupling no direction is favoured. The fourth-order constant that is left isn't calculated. In a metal it is usually some hundredths of a MJ/m³, but can be much more where an atom has a large orbital moment."]}, "run_times": {"this_property": ["r²SCAN single point with force-theorem magnetic anisotropy (4 atoms, 9×9×9 k-mesh, spin-polarised): 27 s on 4 vCPUs (AMD EPYC)."]}}